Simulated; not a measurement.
{"material": "amorphous SiO₂/largely crystalline HfO₂ with an oxide layer of 75% Tc and 25% Be", "family": "dipole layers between amorphous silica and largely crystalline hafnia", "design": {"dopant": "Be", "codopant": "Tc", "share": 75}, "added_cations_1e14_per_cm2": {"Be": 1.81, "Tc": 5.44}, "method": "Learned potentials made this structure. NEP89 quenched the two films, and PET-MAD relaxed them, and then, with every mass set to 25 u, melted the middle of the stack at 5000 K, held it at 3200 K for 4.5 ps, cooled it to 1400 K in 9 ps and then to 100 K, and relaxed it. r²SCAN at 500 eV (PAW, Γ point, dipole correction) then relaxed it for up to 12 steps, towards 0.12 eV/Å. Atoms tagged 0 stayed where the potentials put them, and those tagged 2 moved as one body. The undoped stacks' and crystalline oxides' values were calculated beforehand in the DFT code, with the same PAW files. A threshold shift is the vacuum step of a blank, which is the same stack with a layer of HfO₂, less this stack's. In trials with Tc alone, no chain of bonds joined the silica to the hafnia in 8 of 11 cells. The shift of such a cell is that of two separate faces with the oxide between them, and not of a bonded gate stack.", "check_against_measurements": "This method missed its check: for six elements, differences between mean shifts were 0.32 V off, where 0.25 was allowed and predicting no change gives 0.44. That supports a large change's direction, and not its size. The other quantities are unchecked. No measured shift was compared for Be. No measured shift was compared for Tc.", "limits": "There is no silicon channel, gate metal or fixed charge, and the layer was put at the interface by hand. The potentials have no explicit long-range electrostatics. PET-MAD's energies favour large dipoles more than r²SCAN's do, so it probably exaggerates differences between layers. The slab's free faces can set its gap. The melt's height is fixed by an assumed volume for each oxide, which the added thickness mostly repeats.", "note": "This is one small glass. Its step scatters from glass to glass by 0.6 to 1.2 V, depending on the layer, so only the mean of many is a prediction. A state's shares are as the DFT code divides it among the atoms, and another division would give other shares.", "zero_of_the_shifts": "The blank only adds HfO₂ to HfO₂, which should shift nothing, yet its vacuum step lies 0.26 ± 0.05 V from that of the stack with no layer, for an unknown cause. So the zero of these shifts is unsure by about that much, and those from the blank were mostly more negative than the measured ones.", "r2SCAN": {"vacuum_step_hafnia_less_silica_eV": -2.813, "slab_gap_eV": 1.558, "highest_filled_state_shares": {"Si": 0.03, "O": 0.97, "Hf": 0.0, "Tc": 0.0, "Be": 0.0}, "lowest_empty_state_shares": {"Si": 0.0, "O": 0.46, "Hf": 0.04, "Tc": 0.5, "Be": 0.0}, "threshold_shift_V": 1.34, "largest_force_left_eV_per_angstrom": 0.537, "dopants": {"Be": {"effective_coordination_number": 3.1, "oxygen_bond_angstrom": 1.599, "share_of_its_oxygens_on_Si": 0.0, "share_of_its_oxygens_on_Hf": 0.86}, "Tc": {"effective_coordination_number": 3.94, "oxygen_bond_angstrom": 1.725, "share_of_its_oxygens_on_Si": 0.0, "share_of_its_oxygens_on_Hf": 0.42}}, "Si_O_Si_bridges": 48, "oxygens_on_one_Si": 0, "O_O_bonds": 0}, "structure_from_the_learned_potentials": {"cell_angstrom": [10.5, 10.5, 31.0], "elements": "Si Si O O O O O Si O O Si O O O Si O O O Si O O Si Si O O O O Si O O O O Si O Si O Si O Si O O O O O Si O Si Si Si O O Si Si O O O O O O Si O O O O O Si O Si Si O Si O O O O Hf O Hf Hf Hf O O O O O O Hf Hf Hf O O O Hf Hf Hf O O O O O Hf O O O O Hf Hf O O Hf O Hf O O O Hf Hf O O O Hf Hf O O Hf O Hf Hf O Hf O Hf O O O O O O O O O O O O O O O O O Tc Tc O O O Tc O O O O O O O Be O O O Be Tc O O O O Tc O Tc", "tags": "0001110101000000110010010001101100011110110111111000000001011011000101102221221221121121121221121121222211112222121212121211112221221111111122221111111111111111111111111111111", "positions_angstrom": [[7.484, 8.54, 6.064], [7.099, 0.85, 6.052], [1.597, 6.34, 5.721], [5.454, 0.411, 11.683], [5.496, 4.289, 12.044], [8.276, 0.037, 11.36], [4.735, 9.194, 8.73], [1.872, 8.959, 11.497], [6.748, 2.186, 5.186], [0.326, 0.874, 10.885], [2.865, 2.581, 6.189], [6.34, 3.605, 7.296], [8.898, 7.745, 6.11], [1.711, 3.65, 5.752], [1.023, 4.974, 6.363], [5.766, 0.5, 6.952], [2.91, 4.976, 12.172], [8.075, 4.818, 11.792], [5.43, 6.338, 5.827], [4.28, 2.982, 5.548], [7.058, 2.424, 10.986], [6.027, 9.98, 8.202], [9.657, 0.68, 7.882], [0.28, 5.486, 12.253], [5.428, 6.012, 7.442], [2.886, 7.628, 7.678], [1.308, 4.886, 7.965], [3.978, 3.845, 11.684], [1.67, 6.218, 10.151], [9.919, 5.189, 6.171], [6.668, 0.344, 9.388], [9.821, 5.192, 9.832], [6.574, 5.019, 8.079], [10.076, 2.051, 8.677], [5.82, 3.424, 5.755], [1.632, 2.964, 9.966], [6.865, 0.804, 10.921], [3.632, 2.334, 12.248], [1.759, 6.058, 11.771], [6.456, 7.503, 5.398], [3.562, 1.129, 9.973], [9.902, 3.128, 11.282], [7.07, 8.876, 7.612], [2.087, 7.555, 12.322], [6.806, 4.037, 11.116], [6.582, 4.724, 9.654], [9.631, 4.712, 11.367], [3.867, 0.848, 11.566], [9.747, 10.181, 10.695], [3.097, 2.569, 7.788], [2.08, 8.963, 5.592], [1.762, 10.338, 6.423], [2.645, 7.499, 6.074], [8.332, 1.097, 7.072], [2.472, 10.2, 7.866], [7.482, 9.965, 5.252], [10.321, 6.966, 8.122], [2.469, 8.756, 10.018], [4.007, 6.961, 5.384], [0.573, 5.848, 9.041], [2.799, 10.202, 12.095], [2.395, 1.121, 5.668], [9.518, 10.045, 9.068], [4.002, 3.721, 10.046], [0.201, 0.15, 6.752], [9.241, 6.435, 7.0], [7.943, 5.784, 7.692], [0.201, 2.293, 10.166], [3.154, 8.936, 8.6], [0.202, 9.031, 11.385], [3.082, 2.57, 9.375], [5.884, 4.93, 5.1], [5.656, 4.144, 23.884], [5.658, 7.644, 23.877], [8.183, 0.651, 24.078], [8.209, 5.929, 19.985], [8.18, 7.649, 24.075], [4.399, 0.644, 25.461], [2.933, 9.456, 20.339], [9.649, 4.146, 25.473], [2.929, 7.641, 24.068], [7.445, 7.817, 20.485], [9.458, 6.048, 18.483], [0.409, 0.657, 23.88], [6.844, 5.848, 22.27], [2.541, 2.595, 18.612], [4.401, 4.142, 25.467], [8.188, 2.337, 20.548], [0.339, 4.716, 18.471], [5.689, 2.396, 25.841], [4.56, 9.114, 21.505], [0.405, 4.144, 23.89], [9.649, 7.647, 25.462], [5.596, 4.282, 21.688], [0.442, 4.204, 21.722], [3.25, 2.39, 25.896], [6.478, 7.597, 14.039], [4.066, 3.361, 20.759], [0.441, 9.399, 25.824], [7.272, 0.436, 20.512], [1.818, 9.395, 24.357], [0.407, 7.643, 23.88], [2.933, 0.647, 24.071], [3.25, 9.392, 25.882], [9.618, 6.151, 21.406], [0.239, 0.705, 21.709], [5.719, 0.439, 21.791], [1.634, 9.494, 22.223], [8.5, 5.902, 25.895], [9.653, 0.648, 25.465], [5.66, 0.654, 23.882], [1.813, 2.394, 24.37], [9.562, 9.211, 18.602], [5.689, 9.395, 25.829], [9.574, 9.348, 21.524], [7.065, 5.897, 24.367], [3.662, 9.237, 17.119], [8.181, 4.148, 24.087], [2.749, 7.89, 16.145], [3.251, 5.897, 25.893], [0.378, 7.694, 21.807], [7.068, 9.399, 24.365], [9.448, 4.308, 14.397], [9.642, 3.894, 19.998], [5.861, 7.577, 21.735], [6.517, 2.392, 22.098], [4.398, 7.642, 25.457], [1.813, 5.892, 24.369], [8.502, 9.398, 25.893], [3.027, 6.229, 19.52], [0.44, 5.899, 25.841], [7.065, 2.398, 24.372], [1.599, 4.771, 20.067], [3.729, 8.083, 18.897], [9.333, 2.317, 22.092], [1.48, 5.885, 22.35], [3.795, 0.174, 18.832], [3.858, 0.938, 21.088], [0.304, 3.622, 16.743], [9.73, 1.161, 19.836], [8.501, 2.397, 25.901], [5.689, 5.896, 25.833], [0.441, 2.394, 25.844], [2.93, 4.143, 24.084], [1.572, 9.81, 17.758], [1.418, 3.146, 14.185], [6.937, 3.907, 17.298], [6.944, 9.345, 22.333], [4.501, 3.248, 16.252], [5.052, 1.705, 15.738], [0.11, 0.015, 18.457], [5.545, 5.881, 15.961], [6.376, 1.239, 16.663], [1.413, 2.443, 22.141], [3.856, 2.008, 19.493], [7.398, 10.058, 14.676], [1.356, 0.256, 20.032], [3.774, 0.454, 15.922], [4.563, 6.099, 21.028], [5.541, 8.833, 16.497], [8.24, 7.886, 16.132], [6.721, 6.352, 18.412], [1.997, 6.644, 16.402], [10.059, 1.015, 17.23], [1.26, 5.766, 15.244], [7.058, 4.173, 20.278], [8.038, 9.323, 21.062], [6.924, 8.58, 15.329], [5.351, 2.289, 18.788], [1.815, 5.99, 17.813], [1.754, 7.694, 20.344], [5.576, 1.83, 14.149], [5.852, 5.191, 17.453], [4.353, 5.033, 18.419], [0.476, 4.205, 15.072]]}, "structure_after_r2SCAN": {"cell_angstrom": [10.5, 10.5, 31.0], "elements": "Si Si O O O O O Si O O Si O O O Si O O O Si O O Si Si O O O O Si O O O O Si O Si O Si O Si O O O O O Si O Si Si Si O O Si Si O O O O O O Si O O O O O Si O Si Si O Si O O O O Hf O Hf Hf Hf O O O O O O Hf Hf Hf O O O Hf Hf Hf O O O O O Hf O O O O Hf Hf O O Hf O Hf O O O Hf Hf O O O Hf Hf O O Hf O Hf Hf O Hf O Hf O O O O O O O O O O O O O O O O O Tc Tc O O O Tc O O O O O O O Be O O O Be Tc O O O O Tc O Tc", "tags": "0001110101000000110010010001101100011110110111111000000001011011000101102221221221121121121221121121222211112222121212121211112221221111111122221111111111111111111111111111111", "positions_angstrom": [[7.484, 8.54, 6.064], [7.099, 0.85, 6.052], [1.597, 6.34, 5.721], [5.467, 0.415, 11.693], [5.498, 4.287, 12.053], [8.281, 0.044, 11.365], [4.735, 9.194, 8.73], [1.879, 8.949, 11.498], [6.748, 2.186, 5.186], [0.328, 0.874, 10.883], [2.865, 2.581, 6.189], [6.34, 3.605, 7.296], [8.898, 7.745, 6.11], [1.711, 3.65, 5.752], [1.023, 4.974, 6.363], [5.766, 0.5, 6.952], [2.892, 4.955, 12.179], [8.077, 4.801, 11.808], [5.43, 6.338, 5.827], [4.28, 2.982, 5.548], [7.056, 2.426, 10.978], [6.027, 9.98, 8.202], [9.657, 0.68, 7.882], [0.264, 5.48, 12.27], [5.428, 6.012, 7.442], [2.886, 7.628, 7.678], [1.308, 4.886, 7.965], [3.979, 3.84, 11.69], [1.657, 6.207, 10.158], [9.919, 5.189, 6.171], [6.67, 0.342, 9.387], [9.815, 5.19, 9.832], [6.574, 5.019, 8.079], [10.076, 2.051, 8.677], [5.82, 3.424, 5.755], [1.639, 2.96, 9.97], [6.869, 0.805, 10.914], [3.652, 2.331, 12.27], [1.743, 6.04, 11.772], [6.456, 7.503, 5.398], [3.568, 1.134, 9.987], [9.912, 3.126, 11.28], [7.07, 8.876, 7.612], [2.079, 7.539, 12.329], [6.803, 4.038, 11.112], [6.582, 4.732, 9.658], [9.63, 4.707, 11.364], [3.878, 0.846, 11.575], [9.753, 10.183, 10.694], [3.097, 2.569, 7.788], [2.08, 8.963, 5.592], [1.762, 10.338, 6.423], [2.645, 7.499, 6.074], [8.332, 1.097, 7.072], [2.472, 10.2, 7.866], [7.482, 9.965, 5.252], [10.321, 6.966, 8.122], [2.478, 8.744, 10.023], [4.007, 6.961, 5.384], [0.566, 5.844, 9.038], [2.815, 10.189, 12.102], [2.395, 1.121, 5.668], [9.516, 10.049, 9.072], [4.006, 3.718, 10.054], [0.201, 0.15, 6.752], [9.241, 6.435, 7.0], [7.943, 5.784, 7.692], [0.207, 2.292, 10.161], [3.154, 8.936, 8.6], [0.212, 9.032, 11.378], [3.088, 2.569, 9.374], [5.884, 4.93, 5.1], [6.023, 3.579, 24.585], [6.025, 7.079, 24.579], [8.551, 0.086, 24.78], [8.586, 5.356, 20.732], [8.548, 7.084, 24.776], [4.767, 0.079, 26.163], [3.323, 8.886, 21.071], [10.016, 3.581, 26.175], [3.297, 7.076, 24.77], [7.838, 7.252, 21.218], [9.901, 5.634, 19.321], [0.776, 0.092, 24.581], [7.211, 5.277, 22.961], [2.822, 1.997, 19.314], [4.768, 3.577, 26.168], [8.58, 1.785, 21.268], [0.67, 4.226, 19.111], [6.056, 1.831, 26.542], [4.933, 8.555, 22.249], [0.772, 3.579, 24.592], [10.017, 7.082, 26.164], [5.979, 3.721, 22.377], [0.83, 3.658, 22.389], [3.617, 1.825, 26.597], [6.755, 7.512, 14.745], [4.488, 2.801, 21.322], [0.808, 8.834, 26.526], [7.633, -0.09, 21.207], [2.185, 8.83, 25.058], [0.774, 7.078, 24.581], [3.301, 0.082, 24.772], [3.618, 8.827, 26.584], [9.991, 5.559, 22.185], [0.616, 0.158, 22.404], [6.1, -0.108, 22.486], [2.013, 8.926, 22.929], [8.867, 5.337, 26.596], [10.02, 0.083, 26.166], [6.027, 0.089, 24.583], [2.181, 1.829, 25.071], [9.839, 8.961, 19.039], [6.056, 8.83, 26.53], [9.956, 8.769, 22.213], [7.433, 5.332, 25.068], [4.145, 8.721, 17.821], [8.548, 3.582, 24.788], [3.302, 7.333, 16.869], [3.618, 5.332, 26.594], [0.753, 7.121, 22.511], [7.435, 8.834, 25.067], [9.478, 4.676, 14.977], [9.991, 3.372, 20.664], [6.222, 7.014, 22.426], [6.884, 1.844, 22.824], [4.765, 7.076, 26.158], [2.18, 5.326, 25.07], [8.869, 8.833, 26.594], [3.384, 5.686, 20.171], [0.807, 5.334, 26.542], [7.432, 1.833, 25.073], [1.956, 4.236, 20.722], [4.114, 7.556, 19.636], [9.704, 1.776, 22.821], [1.88, 5.314, 23.045], [4.157, -0.382, 19.559], [4.291, 0.412, 21.761], [0.275, 3.499, 17.226], [10.134, 0.641, 20.582], [8.869, 1.832, 26.602], [6.056, 5.331, 26.535], [0.808, 1.829, 26.545], [3.297, 3.578, 24.786], [1.946, 9.24, 18.419], [1.173, 3.15, 14.552], [7.213, 3.407, 17.83], [7.326, 8.784, 23.03], [4.649, 2.84, 16.65], [5.174, 1.289, 16.146], [0.575, -0.408, 19.109], [5.898, 5.526, 16.657], [6.708, 1.02, 16.785], [1.793, 1.884, 22.825], [4.221, 1.452, 20.097], [8.312, 9.449, 15.844], [1.726, -0.352, 20.73], [4.072, -0.018, 16.728], [4.952, 5.519, 21.689], [6.075, 8.466, 17.38], [8.47, 6.894, 16.83], [7.12, 5.779, 19.161], [2.383, 6.194, 17.083], [10.775, 0.84, 18.03], [1.491, 5.61, 15.879], [7.415, 3.585, 20.971], [8.42, 8.719, 21.791], [7.416, 8.057, 16.186], [5.598, 1.743, 19.197], [2.179, 5.468, 18.468], [2.128, 7.129, 21.053], [5.282, 1.238, 14.465], [6.215, 4.733, 18.096], [4.712, 4.509, 19.03], [0.454, 4.224, 15.602]]}, "run_times": ["melt and quench of 2 cells with the learned potential PET-MAD, 64 runs (175 atoms): 2,237 to 7,540 s each on 4 vCPUs (AMD EPYC, Intel Xeon).", "r²SCAN relaxation, 126 runs (175 atoms): 213 to 1,659 s each on 16 vCPUs (AMD EPYC, Intel Xeon).", "HSE06 single point, 3 runs (175 atoms): 982 to 1,616 s each on 16 vCPUs (AMD EPYC, Intel Xeon)."]}